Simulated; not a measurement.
{"title": "GaCl₃(g) + NH₂* → NH(GaCl₂)* + HCl(g), at a surface Al atom on otherwise H-covered AlN(0001)", "sort": "exchange with a surface group", "process": "epitaxy on AlN from the vapour, or its doping, pretreatment or contamination", "equation": "GaCl₃(g) + NH₂* → NH(GaCl₂)* + HCl(g)", "surface": "H-covered AlN(0001): the face that ends in Al. Three top atoms in four bear H, except at the reacting site. The site is two neighbouring top atoms (Al and Al), of which the first bears NH₂ and the second H. The step takes place at the first of those two atoms. In the equation, * marks a group on the surface.", "molecules": ["gallium trichloride"], "series": [{"series": "exchange with a surface group, as the reaction changes (crystal: AlN; face: (0001); cover of the other sites: H; other atom's group: H; at a surface Al atom, with one top atom in four uncovered)", "what_changes": "the reaction", "here": "GaCl₃(g) + NH₂* → NH(GaCl₂)* + HCl(g)"}, {"series": "exchange with a surface group, as the crystal changes (reaction: GaCl₃(g) + NH₂* → NH(GaCl₂)* + HCl(g); face: (0001); cover of the other sites: H; other atom's group: H)", "what_changes": "the crystal", "here": "AlN, at a surface Al atom, with one top atom in four uncovered"}], "method": {"slab": "The slab has 8 atomic layers, and was built at the bulk's r²SCAN+rVV10 lattice constants. Its lowest two layers are held, as is the underside's ending of H on three dangling bonds in four and BF₃ on the fourth. The top's reconstruction and cover were chosen, and weren't tested against others. For this record DFT relaxed all but the 45 held atoms of the slab's 128 (Al₄₈B₃N₄₉H₁₉F₉), in a periodic cell of 10.75 by 10.75 Å at 120° (1.00 nm²) that is 27.5 Å high.", "dft": "Plane-wave PAW DFT in our DFT code, with a cutoff of 570 eV (around which the plane waves fade out), a 2×2 mesh of k-points shifted from Γ by 0.5 and 0.5 of a step, Gaussian smearing of 0.02 eV and a dipole correction. Each gas is one molecule in a box, at the same cutoff. Structures were converged on r²SCAN+rVV10's own forces, to 0.03 eV/Å unless a doubt says otherwise, by our optimiser, in which a learned potential only chooses the next point. Each energy is then a single point with a search for lower electronic states, magnetic ones included. The values in HSE06-D3(BJ), rev-vdW-DF2, RPBE and ωB97M-V are such single points on r²SCAN+rVV10's structures, and not those methods' own minima or saddles. RPBE has no dispersion term, so can put a state that dispersion binds, as it does a large adsorbed molecule, far too high.", "search": "Paths were searched with the potential PET-MAD (PET-MAD-S 1.6, learned from r²SCAN without spin), with D3(BJ) added. From 2 choices of reacting atoms it relaxed 336 poses with the bonds half made, tried to climb from 54 of them to saddles, and drove the bonds from 78 other starts, and found 3 paths, repeats included. 2 of the lowest paths were then tried in DFT. The record gives one that runs downhill from the gas if there is one, and otherwise the lowest, preferring those without side reactions. A lower path, or another reaction altogether, may exist. Any barrier between the gas and the path's start wasn't searched for in DFT.", "zero_point_terms": "They are harmonic, from the vibrations of 9 atoms at and around the reacting bonds, with all the others held. Each is for r²SCAN+rVV10's own states, and needn't suit a method whose value is between others.", "warnings": "The optimiser's points go through the program's interface for dynamics, which can warn of a trajectory's energy whenever the search jumps to an unrelated structure. A real change of electronic state at a given structure shows against its single point, and is then listed as a doubt."}, "known_errors": ["This sort of step hasn't been checked against measurements. Where 17 of our saddles' energies from the gas were set against experiments, mostly for small molecules on silicon and metals, r²SCAN+rVV10 was off by 0.38 eV on average (70% of their mean size), and too low in 16. On the same structures the error was 0.30 eV (55%) in rev-vdW-DF2, 0.28 eV (51%) in RPBE.", "In 94 random steps of this kind, a second search with two to four times the tries found a path more than 0.1 eV lower, or one with no barrier, in 6, where barriers averaged 1.0 eV. Six slower ones hadn't ended, and neither search can find a mechanism that wasn't among its routes.", "On our structures, mostly of non-metals, VASP's single points repeated 133 of r²SCAN+rVV10's barriers to 0.008 eV on average (1% of their mean size), and 159 reaction energies to 0.012 eV (1%). A finer k-mesh moved such values by under 0.01 eV on average (under 1%), and by 0.17 eV at most.", "Energies are electronic ones, extrapolated to no smearing, with no zero-point, thermal or entropy terms and no spin–orbit coupling. They hold for this slab and coverage, and the slab's size wasn't varied for this case."], "doubts": ["Some of these results are doubtful; see the notes after them."], "reacting_bonds": {"site_and_mechanism": "the two bonds swap partners", "bonds_to_form": ["Ga129–N126", "Cl130–H128"], "bonds_to_break": ["N126–H128"], "bonds_free_to_break_or_stay": ["Ga129–Cl130"]}, "outcome": "No saddle was found. The atoms were dragged into the product's bonding, and fell out of it when they were let go. So as far as it was followed, the step needs only the rise to the products apart. The rest of the way to the gas wasn't calculated.", "values": [{"quantity": "rise with no saddle", "definition": "The energy of the products apart less that of the path's start. r²SCAN+rVV10 found no saddle on the way. The other methods didn't test for one.", "eV": {"r²SCAN+rVV10": 3.19, "HSE06-D3(BJ)": 3.25, "rev-vdW-DF2": 2.94, "RPBE": 2.35, "ωB97M-V": 3.2}, "agreement": "The slab's 4 methods with dispersion span 0.31 eV, or 10% of r²SCAN+rVV10's value.", "zero_point_term_to_add_eV": {"r²SCAN+rVV10": -0.21}}, {"quantity": "reaction energy", "definition": "The energy of the products apart less that of the reactants apart. It's negative where the step releases energy. The surface after was relaxed from this path's end, and may not be in its lowest form.", "eV": {"r²SCAN+rVV10": -0.65, "HSE06-D3(BJ)": -0.79, "rev-vdW-DF2": -0.5, "RPBE": 0.12, "ωB97M-V": -0.67}, "agreement": "The slab's 4 methods with dispersion agree on the sign, and span 0.29 eV, or 45% of r²SCAN+rVV10's value. RPBE, without dispersion, has the opposite sign to r²SCAN+rVV10.", "zero_point_term_to_add_eV": {"r²SCAN+rVV10": -0.15}}], "states": {"about": "All of these are r²SCAN+rVV10's, unless a key names another method. An atom's number is its place in the cell, and a bonded neighbour is any atom within about 1.3 times the sum of the covalent radii, which at a saddle can be a mere contact. Energies count from the surface before the step, with any arriving gas far away. Stiff vibrations are the harmonic ones above 1300 cm⁻¹, of the atoms around the reacting bonds alone. A slab's gap and edges are those of the whole thin slab at its k-points, surface states and underside included, so they aren't the material's own. Those points omit Γ, so they can overstate even the slab's gap, and serve only to compare states. Where a molecule has no bound empty level, its LUMO is a state of its box. The dipole is the whole cell's, and is positive where its positive end is on top.", "in_order": [{"state": "the surface before the step", "is": "a minimum", "lengths_Å": {"N126–H128": 1.02}, "stiff_vibrations_per_cm": [1553, 3384, 3486], "bonded_neighbours_Å": {"N126": "H128 1.02, H127 1.02, Al6 2.00, Al10 2.02", "H128": "N126 1.02"}, "bader_charges_e": {"N126": -1.65, "H128": 0.41}, "gap_eV": {"r²SCAN+rVV10": 4.24, "HSE06-D3(BJ)": 5.02}, "band_edges_from_the_vacuum_eV": {"r²SCAN+rVV10": {"highest_filled": -7.56, "lowest_empty": -3.32}, "HSE06-D3(BJ)": {"highest_filled": -8.07, "lowest_empty": -3.04}}, "dipole_e_Å": 0.08}, {"state": "the arriving gas", "is": "a molecule of GaCl₃", "lengths_Å": {"Ga129–Cl130": 2.1}, "bonded_neighbours_Å": {"Ga129": "Cl131 2.10, Cl130 2.10, Cl132 2.10", "Cl130": "Ga129 2.10"}, "bader_charges_e": {"Ga129": 1.61, "Cl130": -0.54}, "homo_lumo_gap_eV": {"r²SCAN+rVV10": 5.66, "HSE06-D3(BJ)": 6.61}}, {"state": "the path's start", "is": "a minimum", "energy_eV": -3.84, "lengths_Å": {"Ga129–N126": 1.92, "Cl130–H128": 2.26, "N126–H128": 1.03, "Ga129–Cl130": 4.66}, "stiff_vibrations_per_cm": [1552, 3275, 3389], "bonded_neighbours_Å": {"N126": "H127 1.03, H128 1.03, Ga129 1.92, Al6 1.93", "H128": "N126 1.03", "Ga129": "H120 1.63, N126 1.92, Cl131 2.10, Cl132 2.30", "Cl130": "Al1 2.15"}, "bader_charges_e": {"N126": -1.52, "H128": 0.45, "Ga129": 1.6, "Cl130": -0.82, "sum over the atoms from the gas": -0.46}, "gap_eV": {"r²SCAN+rVV10": 4.07, "HSE06-D3(BJ)": 4.89}, "dipole_e_Å": 0.02, "other_bonds_since_the_reactants": "Al1–Cl130, Al10–Cl132 and H120–Ga129 formed, and Al10–N126 parted"}, {"state": "the path's end", "is": "no minimum, but the point to which the atoms were dragged", "energy_eV": -0.85, "lengths_Å": {"Ga129–N126": 1.81, "Cl130–H128": 1.28, "N126–H128": 3.15, "Ga129–Cl130": 4.24}, "other_bonds_since_the_reactants": "Al10–Cl132 and H120–Ga129 formed, and Al10–N126 parted"}, {"state": "the surface after the step", "is": "a minimum", "lengths_Å": {"Ga129–N126": 1.82}, "stiff_vibrations_per_cm": [3515], "bonded_neighbours_Å": {"N126": "H127 1.02, Al6 1.80, Ga129 1.82", "Ga129": "H120 1.70, N126 1.82, Cl131 2.10, Cl132 2.45"}, "bader_charges_e": {"N126": -1.69, "Ga129": 1.59}, "gap_eV": {"r²SCAN+rVV10": 3.57, "HSE06-D3(BJ)": 4.42}, "band_edges_from_the_vacuum_eV": {"r²SCAN+rVV10": {"highest_filled": -7.36, "lowest_empty": -3.79}, "HSE06-D3(BJ)": {"highest_filled": -7.94, "lowest_empty": -3.53}}, "dipole_e_Å": -0.2, "other_bonds_since_the_reactants": "Al10–Cl132 and H120–Ga129 formed, and Al10–N126 parted"}, {"state": "the leaving gas", "is": "a molecule of HCl", "lengths_Å": {"Cl130–H128": 1.28}, "stiff_vibrations_per_cm": [2970], "bonded_neighbours_Å": {"H128": "Cl130 1.28", "Cl130": "H128 1.28"}, "bader_charges_e": {"H128": 0.29, "Cl130": -0.29}, "homo_lumo_gap_eV": {"r²SCAN+rVV10": 7.77, "HSE06-D3(BJ)": 8.29}}]}, "structures": {"about": "Positions in Å of the reacting groups and the atoms that hold them, with the vacuum along +z. The slab is periodic in its plane, so two bonded atoms may be printed a cell apart. The minima and saddles are r²SCAN+rVV10's.", "the path's start": "Al1 3.58 -0.01 16.10; Al6 3.60 3.09 16.04; Al10 3.59 6.23 16.00; H120 0.98 4.64 17.69; N126 3.51 3.16 17.97; H127 4.44 3.41 18.33; H128 3.33 2.21 18.33; Ga129 2.25 4.41 18.69; Cl130 3.56 -0.04 18.24; Cl131 1.64 4.28 20.70; Cl132 3.52 6.28 18.29", "the surface after the step": "Al1 3.58 0.02 15.77; Al6 3.59 3.08 16.11; Al10 3.59 6.20 16.06; H120 1.02 4.57 17.72; N126 3.38 2.89 17.89; H127 4.18 2.65 18.47; Ga129 2.32 4.11 18.71; Cl131 1.63 4.28 20.69; Cl132 3.49 6.22 18.29"}, "notes_on_the_results": {"doubts": ["As relaxed, the surface differs from the surface as it was built and described: it has gained 1 Al–N bond.", "Off the path, the search met a minimum at -3.07 eV in r²SCAN+rVV10, in which bonds have already changed (Al6–Cl131, H119–Ga129 and H121–Ga129 formed, and Ga129–Cl131 parted). So there may be an easier way, and no value counts from it.", "The path's start is a minimum at -3.84 eV in r²SCAN+rVV10, in which Ga129–Cl130 parted already. No saddle was located for that, and the path covers only the way on from there."]}, "run_times": ["relaxations with the learned potential PET-MAD and D3(BJ) (128 atoms): 161 s on 8 vCPUs (AMD EPYC).", "search for the step's paths with the learned potential PET-MAD and D3(BJ), 2 runs (132 atoms): 10,027 to 25,059 s each on 16 vCPUs (AMD EPYC).", "r²SCAN+rVV10 relaxation in our DFT code, with the learned potential PET-MAD choosing the steps, 7 runs (128 to 132 atoms): 86 to 230 s each on 16 vCPUs (AMD EPYC, AMD EPYC 9755, Intel Xeon).", "r²SCAN+rVV10 single point in our DFT code, with a search for lower electronic states, 9 runs (128 to 132 atoms): 91 to 252 s each on 16 vCPUs (AMD EPYC, Intel Xeon).", "r²SCAN+rVV10 relaxation of a molecule in our DFT code, with the learned potential PET-MAD choosing the steps, 3 runs (2 to 4 atoms): 13 to 28 s each on 8 vCPUs (AMD EPYC).", "r²SCAN+rVV10 single point of a molecule in our DFT code, with a search for lower electronic states, 3 runs (2 to 4 atoms): 14 to 22 s each on 8 vCPUs (AMD EPYC, AMD EPYC 9755).", "r²SCAN+rVV10 search for saddles and their ends in our DFT code, with the learned potential PET-MAD choosing the steps, 2 runs (132 atoms): 885 to 7,672 s each on 16 vCPUs (AMD EPYC, AMD EPYC 9755).", "search for the lowest product with the learned potential PET-MAD and D3(BJ) (132 atoms): 212 s on 16 vCPUs (Intel Xeon).", "rev-vdW-DF2 single point of a molecule in our DFT code, with a search for lower electronic states, 3 runs (2 to 4 atoms): 11 to 19 s each on 8 vCPUs (AMD EPYC, AMD EPYC 9755).", "RPBE single point of a molecule in our DFT code, with a search for lower electronic states, 3 runs (2 to 4 atoms): 7 to 11 s each on 8 vCPUs (AMD EPYC, AMD EPYC 9755).", "HSE06-D3(BJ) single point of a molecule in our DFT code, with a search for lower electronic states, 3 runs (2 to 4 atoms): 12 to 22 s each on 8 vCPUs (AMD EPYC, AMD EPYC 9755).", "ωB97M-V single point of a molecule in our DFT code, with a search for lower electronic states, 3 runs (2 to 4 atoms): 34 to 66 s each on 8 vCPUs (AMD EPYC, AMD EPYC 9755).", "rev-vdW-DF2 single point in our DFT code, with a search for lower electronic states, 3 runs (128 to 132 atoms): 77 to 123 s each on 16 vCPUs (AMD EPYC, Intel Xeon, Intel Xeon 6975P-C).", "RPBE single point in our DFT code, with a search for lower electronic states, 3 runs (128 to 132 atoms): 50 to 90 s each on 16 vCPUs (AMD EPYC, Intel Xeon).", "HSE06-D3(BJ) single point in our DFT code, with a search for lower electronic states, 2 runs (128 to 130 atoms): 388 to 1,160 s each on 16 vCPUs (AMD EPYC, Intel Xeon).", "ωB97M-V single point in our DFT code, with a search for lower electronic states, 2 runs (128 to 130 atoms): 2,481 to 3,047 s each on 16 vCPUs (AMD EPYC, Intel Xeon).", "r²SCAN+rVV10 force constants by finite differences in our DFT code, 5 runs (128 to 132 atoms): 318 to 1,857 s each on 16 vCPUs (AMD EPYC, Intel Xeon).", "r²SCAN+rVV10 force constants by finite differences in our DFT code, 3 runs (2 to 4 atoms): 24 to 98 s each on 8 vCPUs (AMD EPYC, AMD EPYC 9755).", "HSE06-D3(BJ) single point in our DFT code, with a search for lower electronic states (132 atoms): 19 s on one H100.", "ωB97M-V single point in our DFT code, with a search for lower electronic states (132 atoms): 60 s on one H100.", "rev-vdW-DF2 single points on 2 structures in our DFT code, with a search for lower electronic states (132 atoms): 322 s on 16 vCPUs (Intel Xeon).", "RPBE single points on 2 structures in our DFT code, with a search for lower electronic states (132 atoms): 124 s on 16 vCPUs (AMD EPYC).", "HSE06-D3(BJ) single points on 2 structures in our DFT code, with a search for lower electronic states (132 atoms): 38 s on one H100.", "ωB97M-V single points on 2 structures in our DFT code, with a search for lower electronic states (132 atoms): 3,993 s on 16 vCPUs (AMD EPYC)."]}